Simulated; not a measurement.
{"formula": "CaYAgSe3", "space_group": "C2/m", "property": "spin–orbit splittings at the band edges", "method": {"name": "r²SCAN with spin–orbit coupling", "program": "dft", "known_error": "In our tests on 11 semiconductors with no atom heavier than tellurium, r²SCAN's split-off energies were typically 5% under the measured ones (in Carrier and Wei, arXiv:cond-mat/0403409), while its gaps are usually too narrow, and its spin splittings have had only one test against measurement (Sakano et al., arXiv:1205.3005)."}, "notes": ["The bands, and so the gap, were made self-consistent with spin–orbit coupling, with no atom moved.", "The crystal has an inversion, which with time reversal keeps every level twofold, so no band's spins are split.", "Coordinates of k are in the reciprocal axes of the conventional cell.", "The remaining notes are on the crystal's structure and ground state.", "r²SCAN puts Cu's and Ag's filled d levels too high, so such a compound's gap is typically 0.6 to 1.1 eV too narrow, and can close."], "values": {"r²SCAN_gap_without_the_coupling_eV": 0.92, "r²SCAN_gap_with_the_coupling_eV": 0.91, "valence_top_at": "Γ", "conduction_bottom_at": "zone-boundary point k = (1, 0, 0)", "valence_spin_splitting_meV": 0, "valence_spin_splitting_coefficient_α_eV_Å": 0, "conduction_spin_splitting_meV": 0, "conduction_spin_splitting_coefficient_α_eV_Å": 0}, "structure": {"cell": {"a": 18.019, "b": 4.034, "c": 8.464, "beta": 103.4}, "sites": [["Ag", "4i", 0.0316, 0, 0.7147], ["Ca", "4i", 0.3712, 0, 0.9288], ["Y", "4i", 0.3349, 0, 0.4094], ["Se", "2a", 0, 0, 0], ["Se", "2d", 0, 0.5, 0.5], ["Se", "4i", 0.1712, 0, 0.3519], ["Se", "4i", 0.1839, 0, 0.8377]], "relaxed_in": "r²SCAN", "starting_structure": "a calculated one from the Open Quantum Materials Database"}, "ground_state": {"method": "r²SCAN", "program": "dft", "energy_above_hull_meV_per_atom": 46, "magnetic_order": "none"}, "notes_on_the_results": {"notes": ["Without the coupling, neither edge is a threefold level that lies clear of the other bands, so no split-off energy is given."]}, "run_times": {"this_property": ["r²SCAN+SOC single point with band energies (12 atoms, 60 k-points, with a search for the band edges over many further k-points): 20 s on 16 vCPUs (AMD EPYC)."]}}